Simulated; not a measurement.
{"formula": "CaCo2(P2O7)2", "space_group": "P1", "property": "effective masses", "method": {"name": "r²SCAN+U without spin–orbit coupling or phonons, as the bare bands' conductivity masses, averaged over each edge's carriers at 300 K", "program": "The DFT code and BoltzTraP2 26.3.1"}, "notes": ["A carrier's mass is the harmonic mean over directions.", "The distance to the next band is the least at one k-point, among the states within 0.1 eV of the edge.", "The moments are held in their order, which a real crystal may have lost at 300 K. Another order, even of nearly the same energy, can halve or double a heavy mass.", "Values are capped at 50 mₑ. A heavier mass is only rough, and the interpolation's noise can make it far too light.", "These masses can depend strongly on the U, and with the same U two codes differed by a quarter in one of our tests. Real carriers in such a crystal may hop as small polarons, which are left out.", "The remaining notes are on the crystal's structure and ground state.", "In our tests on oxides, the gap in r²SCAN with a U missed measured ones by 0.5 eV on average, and was about as often too wide as too narrow.", "r²SCAN+U can choose the wrong magnetic order, or give one to a crystal that really has none."], "caution": "Some of these results are doubtful; see the notes after them.", "structure": {"cell": {"a": 6.343, "b": 6.25, "c": 6.965, "alpha": 65.37, "beta": 86.14, "gamma": 81.7}, "sites": [["Ca", "1a", -0.0024, 0.0051, -0.005], ["Co", "1a", 0.1528, 0.2802, 0.3055], ["Co", "1a", 0.4518, 0.4329, 0.876], ["P", "1a", 0.2063, 0.6966, 0.4379], ["P", "1a", 0.4184, 0.0103, 0.7303], ["P", "1a", 0.6737, 0.1429, 0.3217], ["P", "1a", 0.9377, 0.563, 0.837], ["O", "1a", 0.0106, 0.6703, 0.597], ["O", "1a", 0.1343, 0.3934, 0.9643], ["O", "1a", 0.1513, 0.597, 0.2827], ["O", "1a", 0.2066, 0.1391, 0.6197], ["O", "1a", 0.201, 0.9625, 0.3012], ["O", "1a", 0.3975, 0.7501, 0.8667], ["O", "1a", 0.406, 0.5758, 0.5629], ["O", "1a", 0.4729, 0.3049, 0.2033], ["O", "1a", 0.4756, 0.1245, 0.8719], ["O", "1a", 0.5978, 0.02, 0.5626], ["O", "1a", 0.7491, 0.9543, 0.2473], ["O", "1a", 0.773, 0.4013, 0.8526], ["O", "1a", 0.8493, 0.2846, 0.3255], ["O", "1a", 0.866, 0.7602, 0.8999]], "relaxed_in": "r²SCAN+U (U = 2.3 eV on Co)", "starting_structure": "a calculated one from the Alexandria database"}, "values": {"electron_mass_mₑ": 31, "electron_masses_by_direction_mₑ": {"at 3° from c": 12, "at 18° from [1−10]": "over 50", "at 23° from [110]": "over 50"}, "electron_density_of_states_mass_mₑ": 13, "effective_density_of_conduction_states_at_300_K_per_cm3": 1.2e+21, "distance_to_the_next_conduction_band_of_its_spin_eV": 0.22, "hole_mass_mₑ": 14, "hole_masses_by_direction_mₑ": {"at 17° from [110]": 7.4, "at 21° from [1−10]": 19, "at 18° from the normal to the ab plane": 31}, "hole_density_of_states_mass_mₑ": 11, "effective_density_of_valence_states_at_300_K_per_cm3": 9e+20, "distance_to_the_next_valence_band_of_its_spin_eV": 0.0}, "ground_state": {"method": "r²SCAN+U", "program": "dft", "energy_above_hull_meV_per_atom": 49, "magnetic_order": "antiferromagnetic", "kind_of_order_is_decided_in_this_method": false}, "notes_on_the_results": {"notes": ["Electrons: 12.3 mₑ at 3° from c, 97 at 18° from [1−10] and 150 at 23° from [110], with a harmonic mean of 30.6. Their density-of-states mass, with all bands and valleys, is 12.8 mₑ. At the edge's own wavevector, the next band of its spin lies 0.32 eV higher. Among the states within 0.1 eV of the edge, that vertical distance falls to about 0.22 eV.", "The gap of these bands, 1.23 eV, is well under HSE06's, 2.51, but HSE06 can overstate the gaps of such compounds, so either may be the nearer.", "The magnetic cell is twice as large as the crystal's primitive cell. That folds the bands, so the next band can be the same one, brought from another wavevector."], "on_the_method": {"known_error": "We have no test on magnets or on bands as narrow as its electrons' and holes', whose masses depend strongly on the functional and the U, and whose real carriers often hop as small polarons."}}, "run_times": {"this_property": ["r²SCAN+U single point with band energies, 5 runs (42 atoms, 90 k-points, spin-polarised): from 73 s (bands at 1 k-point) to 6.7 min (bands at 320 k-points) on 16 vCPUs (AMD EPYC), summing to 20 min.", "BoltzTraP2, band interpolation and Boltzmann transport (42 atoms, 22 bands, 298 irreducible k-points): 5 s on 4 vCPUs (Intel Xeon).", "Together these used 5.3 vCPU-hours."]}}